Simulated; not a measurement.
{"formula": "MgZnPdO4", "space_group": "Imma", "property": "spin–orbit splittings at the band edges", "method": {"name": "r²SCAN with spin–orbit coupling", "program": "dft", "known_error": "In our tests on 11 semiconductors with no atom heavier than tellurium, r²SCAN's split-off energies were typically 5% under the measured ones (in Carrier and Wei, arXiv:cond-mat/0403409), while its gaps are usually too narrow, and its spin splittings have had only one test against measurement (Sakano et al., arXiv:1205.3005)."}, "notes": ["The bands, and so the gap, were made self-consistent with spin–orbit coupling, with no atom moved.", "The crystal has an inversion, which with time reversal keeps every level twofold, so no band's spins are split.", "Coordinates of k are in the reciprocal axes of the conventional cell.", "The remaining notes are on the crystal's structure and ground state.", "The gap of an oxide of Zn, Cd, In or tetravalent Sn in r²SCAN is often half the real one."], "structure": {"cell": {"a": 5.909, "b": 6.044, "c": 8.466}, "sites": [["Mg", "4c", 0.25, 0.25, 0.25], ["Zn", "4e", 0, 0.25, 0.6468], ["Pd", "4a", 0, 0, 0], ["O", "8h", 0, 0.0209, 0.2368], ["O", "8i", 0.2274, 0.25, 0.0026]], "relaxed_in": "r²SCAN", "starting_structure": "a calculated one from the Alexandria database"}, "values": {"r²SCAN_gap_without_the_coupling_eV": 1.06, "r²SCAN_gap_with_the_coupling_eV": 1.07, "valence_top_at": "zone-boundary point k = (0, 0, 1)", "conduction_bottom_at": "zone-boundary point k = (0, 0, 1)", "valence_spin_splitting_meV": 0, "valence_spin_splitting_coefficient_α_eV_Å": 0, "conduction_spin_splitting_meV": 0, "conduction_spin_splitting_coefficient_α_eV_Å": 0}, "ground_state": {"method": "r²SCAN", "program": "dft", "energy_above_hull_meV_per_atom": 0, "magnetic_order": "none"}, "notes_on_the_results": {"notes": ["Without the coupling, neither edge is a threefold level that lies clear of the other bands, so no split-off energy is given."]}, "run_times": {"this_property": ["r²SCAN+SOC single point with band energies (14 atoms, 4×4×4 k-mesh, with a search for the band edges over many further k-points): 9 s on 16 vCPUs (AMD EPYC)."]}}